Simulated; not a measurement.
{"formula": "Ca2GdMoO6", "space_group": "P2_1/c", "property": "magnetic ordering temperature, exchange couplings and magnons", "method": {"name": "r²SCAN+U (U = 2.7 eV on Mo) fit to collinear orders' energies, with a classical Monte Carlo", "program": "The DFT code and UppASD 6.0.2", "known_error": "On oxides and fluorides with a U it was mostly too low, and came within a quarter of the measured ordering temperature for 7 of 9 in our first test but only 1 of 11 in a second, where it gave 0.1 to 2 times the measured one, and it was far too high for a ferromagnetic iodide."}, "notes": ["These values belong to the calculated collinear order, which may well not be the real one, and another order would have others.", "The couplings are from the energies of collinear orders, with the relaxed crystal held. 24 runs were made, in cells of up to 40 atoms. The k-meshes have 36 to 72 points.", "The model leaves out anisotropy, which can hold a collinear order against a small gain.", "The Curie–Weiss temperature is much rougher than an ordering temperature, and can have the wrong sign where couplings compete.", "A coupling's neighbours are the number of such pairs that an atom of its first site has, on average.", "With a U the couplings and magnons may still be too strong. Classical spins order too low, which can hide that in the temperature.", "The remaining notes are on the crystal's structure and ground state.", "The gap in r²SCAN+U may be too narrow, but a U on Mo or W can also open a gap in a crystal that is really a metal.", "r²SCAN+U can choose the wrong magnetic order, or give one to a crystal that really has none."], "caution": "Some of these results are doubtful; see the notes after them.", "values": {"curie_temperature_K": null, "mean_field_temperature_K": null, "curie_weiss_temperature_K": 0.49, "model_keeps_the_order": false, "magnon_bandwidth_meV": null, "mean_spins_with_what_they_induce_μB": {"Gd": 7.0, "Mo": 1.0}, "chief_couplings": [{"pair": "Gd–Mo", "distance_Å": 4.03, "neighbours": 2, "J_meV": 0.68}, {"pair": "Gd–Mo", "distance_Å": 4.03, "neighbours": 2, "J_meV": -0.22}, {"pair": "Gd–Mo", "distance_Å": 4.05, "neighbours": 2, "J_meV": -0.44}, {"pair": "Gd–Mo", "distance_Å": 7.1, "neighbours": 2, "J_meV": -0.01}, {"pair": "Gd–Gd", "distance_Å": 5.57, "neighbours": 2, "J_meV": 0.26}, {"pair": "Gd–Gd", "distance_Å": 5.69, "neighbours": 4, "J_meV": 0.01}, {"pair": "Gd–Gd", "distance_Å": 5.74, "neighbours": 4, "J_meV": 0.01}, {"pair": "Gd–Gd", "distance_Å": 8.07, "neighbours": 2, "J_meV": 0.01}, {"pair": "Gd–Gd", "distance_Å": 8.1, "neighbours": 2, "J_meV": -0.26}, {"pair": "Mo–Mo", "distance_Å": 5.57, "neighbours": 2, "J_meV": -0.29}, {"pair": "Mo–Mo", "distance_Å": 5.69, "neighbours": 4, "J_meV": 0.72}, {"pair": "Mo–Mo", "distance_Å": 5.74, "neighbours": 4, "J_meV": 0.33}, {"pair": "Mo–Mo", "distance_Å": 5.83, "neighbours": 2, "J_meV": -0.07}, {"pair": "Mo–Mo", "distance_Å": 8.07, "neighbours": 2, "J_meV": -0.5}]}, "structure": {"cell": {"a": 5.57, "b": 5.835, "c": 9.766, "beta": 123.99}, "sites": [["Ca", "4e", 0.2609, 0.0569, 0.7489], ["Gd", "2a", 0, 0, 0], ["Mo", "2d", 0.5, 0, 0.5], ["O", "4e", 0.1517, 0.0546, 0.2679], ["O", "4e", 0.2687, 0.6732, 0.0516], ["O", "4e", 0.393, 0.2117, 0.0687]], "relaxed_in": "r²SCAN+U (U = 2.7 eV on Mo)", "starting_structure": "a guess, made by putting other elements into a known structure and scaling its cell"}, "ground_state": {"method": "r²SCAN+U", "program": "dft", "energy_above_hull_meV_per_atom": 42, "magnetic_order": "ferromagnetic", "kind_of_order_is_decided_in_this_method": false}, "notes_on_the_results": {"notes": ["They are fitted to E = −Σ J e·e over pairs of unit vectors, so a positive J favours parallel spins. There are 16 couplings, out to 8.1 Å, which take in those of longer bonds. Of the couplings, 2 are too small to tell from none, and taken as none. The fit has no separate term for 5 bonds within that reach, the shortest at 6.93 Å, so their couplings are either missing or taken in by others. The fit misses the energies by 0.00 meV per spin, where those energies span 3.2 meV per spin. One of the orders lies 0.20 meV per spin below the calculated order.", "All of one atom's couplings add up to: Gd +0.09, Mo +2.49 meV.", "Cooled in UppASD, the model ends in a spiral or canted state, 0.46 meV per spin below this order. That gain is 41.5% of the cooled state's energy. In that state the Gd–Mo pairs at 4.03 Å that are parallel in this order have a mean cosine of +0.09, and the Gd–Mo pairs at 4.05 Å that are parallel in this order have a mean cosine of −0.20.", "In a classical Monte Carlo (UppASD) the cooled state orders at 4.4 K, against 12 K in mean field. Since that state isn't the collinear order that was calculated, neither of its temperatures is given as a value.", "With the same couplings, quantum spins that all had one S would have mean-field and Curie–Weiss temperatures (S + 1)/S times as large as these classical ones. But the model's moments differ in size, and if the real spins do too, no such factor holds.", "The remaining notes are on the crystal's structure and ground state.", "The magnetic order is undecided, since the lowest states are too close to rank with confidence.", "The gap depends on the order: in r²SCAN+U and on the same k-points, another state, with opposed spins and no net moment, has a gap that is 0.47 eV wider."]}, "run_times": {"this_property": ["r²SCAN+U single point, 24 runs (spin-polarised): from 8 s (20 atoms, 72 k-points) to 1.9 min (40 atoms, 36 k-points) on 16 vCPUs, summing to 18 min.", "UppASD, classical Heisenberg Monte Carlo temperature scan with the model's ground state (4 spins and 44 couplings per cell, supercells of some thousands of spins): 35 s on 16 vCPUs (AMD EPYC).", "Together these used 4.9 vCPU-hours."]}}